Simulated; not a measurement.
{"formula": "Na3TbHo2S6", "space_group": "C2/m", "property": "effective masses", "method": {"name": "r²SCAN without spin–orbit coupling or phonons, as the bare bands' conductivity masses, averaged over each edge's carriers at 300 K", "program": "Our DFT code and BoltzTraP2 26.3.1", "known_error": "We have no test with 4f electrons in the core, and in our tests against HSE06 with spin–orbit coupling, r²SCAN's mean masses were 8% off for the electrons of 12 semiconductors and 13% off for the holes of nine, which were mostly too light."}, "notes": ["A carrier's mass is the harmonic mean over directions.", "The distance to the next band is the least at one k-point, among the states within 0.1 eV of the edge.", "Real 4f levels, which are left out, can lie within the gap, and then take the place of a band edge.", "Spin–orbit coupling splits a degenerate valence top, and can make the holes' density-of-states mass lighter.", "Coordinates of k are in the reciprocal axes of the conventional cell.", "The remaining notes are on the crystal's structure and ground state.", "Tb and Ho are calculated as trivalent, with their 4f electrons held in the core, so those moments and levels are left out. Their PAW files are pslibrary's, regenerated with an added f projector that was set by agreement with VASP.", "The gap in r²SCAN is usually too narrow, but the 4f levels that are left out, above all Pr's and Tb's, can really lie inside a wide gap, and make the real one narrower still."], "structure": {"cell": {"a": 6.865, "b": 11.89, "c": 6.998, "beta": 109.09}, "sites": [["Na", "2a", 0, 0, 0], ["Na", "4g", 0, 0.3334, 0], ["Tb", "2d", 0, 0.5, 0.5], ["Ho", "4h", 0, 0.1667, 0.5], ["S", "4i", 0.2403, 0, 0.7281], ["S", "8j", 0.2439, 0.3321, 0.7278]], "relaxed_in": "r²SCAN", "starting_structure": "a calculated one from the Alexandria database"}, "values": {"electron_mass_mₑ": 0.54, "electron_masses_by_direction_mₑ": {"along b": 0.48, "along a": 0.48, "normal to the ab plane": 0.72}, "electron_density_of_states_mass_mₑ": 1.4, "effective_density_of_conduction_states_at_300_K_per_cm3": 4.1e+19, "conduction_bottom_at": "zone-boundary point k = (0, 1, 0)", "distance_to_the_next_conduction_band_eV": 0.42, "hole_mass_mₑ": 1.0, "hole_masses_by_direction_mₑ": {"along a": 0.79, "along b": 0.79, "normal to the ab plane": 2.7}, "hole_density_of_states_mass_mₑ": 2.0, "effective_density_of_valence_states_at_300_K_per_cm3": 7.1e+19, "valence_top_at": "Γ", "distance_to_the_next_valence_band_eV": 0.0}, "ground_state": {"method": "r²SCAN", "program": "our DFT code", "energy_above_hull_meV_per_atom": 0, "magnetic_order_without_4f_moments": "none"}, "notes_on_the_results": {"notes": ["Two bands meet at the valence top, to within 5 meV."]}, "run_times": {"this_property": ["Our DFT code, r²SCAN single point with band energies, 6 runs (12 atoms, 32 k-points): from 8 s (bands at 64 k-points) to 25 s (bands at 320 k-points) on 16 vCPUs (Intel Xeon), summing to 95 s.", "BoltzTraP2, band interpolation and Boltzmann transport (12 atoms, 6 bands, 697 irreducible k-points): 25 s on 4 vCPUs (Intel Xeon).", "Together these used 27 vCPU-minutes."]}}